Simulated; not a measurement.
{"formula": "C5H4BF3N2O3", "space_group": "Pca2_1", "property": "relaxed structure and formation energy", "method": {"name": "r²SCAN+rVV10", "program": "dft", "known_error": "On molecular and organic crystals with hydrogen in our tests, none with a Hubbard U, it put 14 formation energies 0.1 eV per atom below their measured enthalpies, and made volumes 5% too small, on average. Its competing phases and elements may have used any of our builds. Put on one zero, their energies agreed within 0.13 meV per atom in nine of ten, but about one magnetic run in fifty ended in another state."}, "notes": ["The hull is built from a list of measured and predicted phases of these elements, in the same method. Most of those were relaxed by a learned potential and then loosely by DFT, which in a few left the potential's cell as it was.", "The formation energy leaves out zero-point energy, which matters with so much hydrogen.", "The cohesive energy is relative to free atoms, and not to free molecules.", "An organic compound can lie far above the hull and still keep, since its bonds change only over high barriers.", "The groups are judged by their atoms' distances, and leave out bonds to metals.", "A label such as C1 counts that element's sites, in the structure's order.", "The formation energy is relative to graphite, H₂ molecules, α-rhombohedral B, O₂ molecules, N₂ molecules and F₂ molecules.", "Our list of phases has no other structure of this formula, so none was compared.", "In a crystal of molecules, the gap in r²SCAN+rVV10 was typically 35 to 45% narrower than by G₀W₀ in our tests."], "structure": {"cell": {"a": 11.717, "b": 5.923, "c": 11.099}, "sites": [["C", "4a", 0.0105, 0.0771, 0], ["C", "4a", 0.0288, 0.7171, 0.4603], ["C", "4a", 0.0301, 0.3866, 0.8679], ["C", "4a", 0.1281, 0.2961, 0.8179], ["C", "4a", 0.165, 0.0916, 0.8619], ["H", "4a", 0.0298, 1.0222, 0.5694], ["H", "4a", 0.1042, 0.6427, 0.4996], ["H", "4a", 0.1744, 0.3799, 0.7464], ["H", "4a", 0.2395, 0.0024, 0.8298], ["B", "4a", 0.1951, 0.7631, 0.1043], ["O", "4a", 0.0361, 0.6861, 0.7357], ["O", "4a", 0.1006, 0.3224, 0.3671], ["O", "4a", 0.1378, 0.7788, 0.9813], ["N", "4a", 0.0152, 0.4001, 0.3195], ["N", "4a", 0.1047, 0.9887, 0.9492], ["F", "4a", 0.1161, 0.7991, 0.1955], ["F", "4a", 0.2201, 0.9264, 0.6092], ["F", "4a", 0.2368, 0.5452, 0.1056]], "relaxed_in": "r²SCAN+rVV10", "before_relaxation": {"source": "a measured one from the Crystallography Open Database", "space_group": "Pca2_1", "cell": {"a": 11.996, "b": 6.048, "c": 11.156}, "sites": [["C", "4a", 0.0103, 0.0832, 0], ["C", "4a", 0.0288, 0.7162, 0.4602], ["C", "4a", 0.03, 0.3874, 0.8701], ["C", "4a", 0.1271, 0.3023, 0.8233], ["C", "4a", 0.1635, 0.1029, 0.8669], ["H", "4a", 0.0288, 0.9955, 0.5605], ["H", "4a", 0.0939, 0.6513, 0.4935], ["H", "4a", 0.1674, 0.3789, 0.7629], ["H", "4a", 0.2301, 0.0383, 0.837], ["B", "4a", 0.1938, 0.7777, 0.1071], ["O", "4a", 0.0355, 0.6824, 0.7394], ["O", "4a", 0.0985, 0.3274, 0.3696], ["O", "4a", 0.137, 0.7917, 0.9852], ["N", "4a", 0.0151, 0.4033, 0.3221], ["N", "4a", 0.1039, 0.9994, 0.9529], ["F", "4a", 0.1193, 0.8175, 0.1966], ["F", "4a", 0.2227, 0.933, 0.6094], ["F", "4a", 0.234, 0.5651, 0.1087]]}}, "values": {"formation_energy_eV_per_atom": -0.773, "energy_above_hull_meV_per_atom": 459, "cohesive_energy_eV_per_atom": 4.94, "band_gap_eV": 3.23, "gap_is_direct": true, "least_direct_gap_eV": 3.23, "density_g_per_cm3": 1.79, "volume_Å3_per_atom": 10.7, "magnetic_order": "none", "covalent_groups_of_non_metals_per_formula_unit": {"C5H4BF3N2O3": 1}, "dimensions_of_bonding": 0, "is_polar": true, "nearest_neighbours_Å": {"C–H": 1.08, "O–N": 1.22, "C–N": 1.35, "B–F": 1.38, "C–C": 1.38}, "neighbours": {"C1 and C5": "1 H at 1.08 Å, 1 N at 1.35 Å and 1 C at 1.38 Å (N–C–C 119°)", "C2 and C4": "1 H at 1.08 Å and 2 C at 1.38 Å (C–C–C 117 to 118°)", "C3": "2 C at 1.38 Å and 1 N at 1.47 Å", "H1, H2, H3 and H4": "1 C at 1.08 Å", "B": "3 F (1 at 1.38 and 2 at 1.39 Å) and 1 O at 1.52 Å", "O1 and O2": "1 N at 1.22 Å", "O3": "1 N at 1.35 Å and 1 B at 1.52 Å (N–O–B 115°)", "N1": "2 O at 1.22 Å (125° apart) and 1 C at 1.47 Å", "N2": "2 C at 1.35 Å and 1 O at 1.35 Å", "F1, F2 and F3": "1 B at 1.38 to 1.39 Å"}, "lowest_mixture_of_other_formulas": [{"formula": "NH4BF4", "space_group": "Pnma", "share_of_atoms": 0.404, "formation_energy_eV_per_atom": -1.911, "structure_is_from": "the Materials Project"}, {"formula": "C", "share_of_atoms": 0.186}, {"formula": "C3H3O3N3", "space_group": "C2/c", "share_of_atoms": 0.162, "formation_energy_eV_per_atom": -0.711, "structure_is_from": "the Materials Project"}, {"formula": "CO2", "space_group": "Pa-3", "share_of_atoms": 0.155, "formation_energy_eV_per_atom": -1.384, "structure_is_from": "the Materials Project"}, {"formula": "(NH4)2B6O9F2", "space_group": "P2_1/c", "share_of_atoms": 0.068, "formation_energy_eV_per_atom": -1.89}, {"formula": "N2", "space_group": "P4_2/mnm", "share_of_atoms": 0.025, "formation_energy_eV_per_atom": -0.047, "structure_is_from": "the Materials Project"}], "energy_above_that_mixture_meV_per_atom": 459}, "measured": ["Measured at 173 K: a = 11.996 Å, b = 6.048 Å and c = 11.156 Å (Nizhnik et al., New Journal of Chemistry, 2009; COD 7054143). The relaxed volume is 4.8% smaller. In the measured cell, the relaxed fractional coordinates put every atom but H within 0.13 Å of its measured place, and every H within 0.25 Å. A measured place of H is often rough, above all where it was found with X-rays, which hardly see H and put it too near the atom that it is bonded to.", "Measured: volume 11.24 Å³/atom (173 K, diffraction)."], "notes_on_the_results": {"notes": ["DFT reaches this structure both by itself and after a learned potential has taken the relaxation's first steps. No distortion of lower symmetry was looked for, except any that an order of spins or orbitals brings, so the crystal may be unstable against one.", "The strongest bonds, judged by their lengths, form separate C₅H₄BO₃N₂F₃ groups, and the shortest contact between those is H–F at 2.12 Å. Between atoms other than H it is O–N at 2.75 Å.", "No moments survive from a start with parallel spins.", "The band gap is direct, at Γ."]}, "run_times": {"relaxation_and_ground_state": ["The learned potential PET-MAD, first guess at the structure, which DFT may not use (72 atoms): 49 s on 4 vCPUs (AMD EPYC).", "r²SCAN+rVV10 single point, 2 runs (72 atoms, 12 k-points, spin-polarised): 29 to 33 s each on 16 vCPUs (Intel Xeon).", "r²SCAN+rVV10 relaxation, 4 runs (72 atoms): from 14 s (8 k-points, 7 steps) to 53 s (12 k-points, 11 steps) on 16 vCPUs, summing to 2.2 min.", "r²SCAN+rVV10 single point with band energies, 2 runs (72 atoms, 12 k-points): 40 s (bands at 15 k-points) and 46 s (bands at 50 k-points) on 16 vCPUs (Intel Xeon).", "Together these used 78 vCPU-minutes."]}}